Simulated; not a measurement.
{"formula": "CuIn2PS2", "space_group": "I-4m2", "property": "point defect", "of": {"defect": "Ho on In's site"}, "method": {"name": "HSE06 supercell at one k-point, with the atoms held where r²SCAN left them after a search in PBEsol, and corrected for its size, with the 4f electrons of Ho held in the core, as many as Ho³⁺ has", "program": "VASP 6.6.1, with our DFT code for the band gap and the permittivities, and pydefect 0.10.1 for the correction", "known_error": "This sort of defect wasn't checked systematically, but donors' levels deeper than 0.1 eV were 0.3 eV from measured ones on average, and anion vacancies' 0.5 eV; any level at which the 4f shell of Ho gains or loses an electron is missing, and so is any charge that needs one."}, "notes": ["Charges from +2 to −2 were calculated, in a supercell of 54 atoms whose images lie 12.0 Å apart. There, at one mean-value k-point, away from Γ, VASP relaxed 15 defect structures with PBEsol, and then, with r²SCAN, the best at each charge that the defect held. A relaxation stops, often at its first step in the second functional, once it is predicted to gain under 4 meV more in the first or 8 meV in the second, and that gain is counted. One that runs out of steps may have up to 50 meV left. The size correction (after Kumagai and Oba) uses a static permittivity of 11.1 to 11.8 by axis, from our DFT code's perturbation theory with r²SCAN. That functional gives this crystal a direct gap of only 0.22 eV, so the permittivity is a rough one, from a coarse k-mesh that avoids the points of high symmetry.", "VASP then ran HSE06 on one of the defect's structures and on the perfect cell, with the atoms held. Those are the states that were stable in r²SCAN or might become so, and the hybrid hasn't tested any other charge. The valence-band top is the perfect cell's highest level, moved by r²SCAN's step from its k-point to the true top, and the gap of 1.0 eV is HSE06's by our DFT code.", "The 4f electrons of Ho are held in the core, so any band edge, level or trapping that they would bring is left out.", "An electron that might trap itself beside it wasn't sought. Only the nearest neighbours are listed, so longer bonds may be left out.", "The remaining notes are on the crystal's structure and ground state.", "r²SCAN puts Cu's and Ag's filled d levels too high, so such a compound's gap is typically 0.6 to 1.1 eV too narrow, and can close."], "structure": {"cell": {"a": 4.039, "c": 16.707}, "sites": [["Cu", "2a", 0, 0, 0], ["In", "4e", 0, 0, 0.3409], ["P", "2c", 0, 0.5, 0.25], ["S", "4f", 0, 0.5, 0.5699]], "relaxed_in": "r²SCAN", "starting_structure": "a calculated one, made by putting other elements into a structure from the Materials Project or the Crystallography Open Database and relaxing it with the learned potential PET-OMat"}, "values": {"host_band_gap_eV": 0.98, "stable_charges": [0], "transition_levels": []}, "ground_state": {"method": "r²SCAN", "program": "our DFT code", "energy_above_hull_meV_per_atom": 16, "magnetic_order": "none"}, "notes_on_the_results": {"notes": ["The defect is neutral at every Fermi level, with no level found in the gap. No positive state was found to be stable in the gap. No negative state was found to be stable in the gap.", "Counting from the valence-band top, the study from r²SCAN's energies, in the same gap, has no level in the gap.", "At a charge of 0, it has 2 S at 2.58 Å and 2 P at 2.74 Å, where In had 2 S at 2.51 Å and 2 P at 2.53 Å, and lies 0.7 Å off the site."]}, "run_times": {"this_property": ["Our DFT code, r²SCAN single point (6 atoms, 64 k-points): 7 s on 4 vCPUs (AMD EPYC).", "Our DFT code, HSE06 single point with band energies, 2 runs (6 atoms, 147 k-points): 39 s (bands at 1 k-point) and 53 s (bands at 3 k-points) on 16 vCPUs (AMD EPYC).", "Our DFT code, HSE06 single point (6 atoms, 147 k-points): 48 s on 16 vCPUs (Intel Xeon).", "Our DFT code, r²SCAN single point with band energies (6 atoms, 147 k-points, bands at 4 k-points): 7 s on 4 vCPUs (AMD EPYC).", "Our DFT code, r²SCAN DFPT permittivity and Born charges with their ground state (6 atoms, 64 k-points): 2.6 min on 4 vCPUs (AMD EPYC).", "Our DFT code, r²SCAN DFPT Γ-point phonons with their ground state (6 atoms, 64 k-points): 11 min on 4 vCPUs (AMD EPYC).", "pydefect, finite-size charge corrections, 12 runs: 2 to 3 s each on 4 vCPUs, summing to 26 s.", "Its runs, timed or not, include those on the perfect crystal, and the semilocal search for the defect's structures."]}}